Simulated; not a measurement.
{"formula": "InS", "space_group": "R-3m", "property": "band gap under pressure", "method": {"name": "r²SCAN+rVV10, from cells of slightly less and more volume with the shape and atoms relaxed, at 0 K", "program": "dft", "known_error": "In our tests of r²SCAN on nine mostly stiff crystals without moments, the gap's dE/d ln V was on average 1.0 eV from the measured one and its dE/dP 7 meV per GPa, though a soft crystal's error per GPa can be many times that."}, "notes": ["Its molecules, chains or layers are only weakly bound to one another, so the modulus, and any slope per GPa, is rough.", "The remaining notes are on the crystal's structure and ground state.", "The gap in r²SCAN+rVV10 is typically 20 to 30% too narrow, by our tests."], "caution": "Some of these results are doubtful; see the notes after them.", "structure": {"cell": {"a": 3.875, "c": 24.407}, "sites": [["In", "6c", 0, 0, 0.0572], ["S", "6c", 0, 0, 0.2284]], "relaxed_in": "r²SCAN+rVV10", "starting_structure": "a guess, made by putting other elements into another crystal's structure, and relaxing or resizing it with learned potentials"}, "values": {"gap_slope_with_pressure_meV_per_GPa": -6.0, "gap_slope_with_log_volume_eV": 0.17, "least_direct_gap_slope_with_log_volume_eV": 0.17, "hydrostatic_bulk_modulus_GPa": 29.1}, "ground_state": {"method": "r²SCAN+rVV10", "program": "dft", "energy_above_hull_meV_per_atom": 18, "band_gap_eV": 1.15, "magnetic_order": "none"}, "notes_on_the_results": {"notes": ["With 2% less and more volume (steps of 0.02 in ln V), and the shape and atoms relaxed, the pressure changes by +0.65 and −0.51 GPa, which is a bulk modulus of 29.1 GPa. Each 1% of volume changes a by 0.18% and c by 0.63%.", "The r²SCAN+rVV10 gap changes by −1 meV when squeezed and by +6 meV when stretched, so dE/d ln V is 0.17 eV and dE/dP is −6.0 meV per GPa. The two sides differ, so that slope is rough.", "The gap stays direct, so the least direct gap has nearly the same slope.", "A slope of under 1 eV in the volume is within the method's error, so even its sign is unsure.", "The remaining notes are on the crystal's structure and ground state.", "The crystal lies 18 meV per atom above another structure of this formula, a measured one (COD 1540925) in space group Pnnm."]}, "run_times": {"this_property": ["r²SCAN+rVV10 relaxation in a fixed cell, 7 runs (4 atoms, 432 k-points): from 6 s (1 step) to 14 s (4 steps) on 4 vCPUs (AMD EPYC), summing to 70 s.", "r²SCAN+rVV10 single point with band energies, 3 runs (4 atoms, 100 k-points, bands at 48 k-points): 5 to 7 s each on 4 vCPUs (AMD EPYC), summing to 17 s.", "Together these used 5.8 vCPU-minutes."]}}